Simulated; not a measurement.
{"formula": "AgHg2GaS4", "space_group": "I-42m", "property": "point defect", "of": {"defect": "N on S's site"}, "method": {"name": "DD-RSH-CAM supercell at one k-point, with the atoms held where r²SCAN left them after a search in PBEsol, and corrected for its size", "program": "VASP 6.6.1, with our DFT code for the band gap and the permittivities, and pydefect 0.10.1 for the correction", "known_error": "Four deep acceptors' levels were 0.4 to 1.2 eV deeper than measured."}, "notes": ["Those differ slightly, which adds to the error of any difference between the runs, and can by itself fail a check.", "Charges from +3 to −1 were calculated, in a supercell of 48 atoms whose images lie 10.8 Å apart. There, at one mean-value k-point, away from Γ, VASP relaxed 16 defect structures with PBEsol, and then, with r²SCAN, the best at each charge that the defect held. A relaxation stops, often at its first step in the second functional, once it is predicted to gain under 4 meV more in the first or 8 meV in the second, and that gain is counted. One that runs out of steps may have up to 50 meV left. The size correction (after Kumagai and Oba) uses a static permittivity of 13.5 to 19.1 by axis, from our DFT code's perturbation theory with r²SCAN. That functional gives this crystal a direct gap of only 0.53 eV, so the permittivity is a rough one, from a coarse k-mesh that avoids the points of high symmetry.", "Only the nearest neighbours are listed, so longer bonds may be left out.", "The remaining notes are on the crystal's structure and ground state.", "r²SCAN puts Cu's and Ag's filled d levels too high, so such a compound's gap is typically 0.6 to 1.1 eV too narrow, and can close."], "caution": "Some of these results are doubtful; see the notes after them.", "structure": {"cell": {"a": 5.841, "c": 11.124}, "sites": [["Ag", "2a", 0, 0, 0], ["Hg", "4d", 0, 0.5, 0.25], ["Ga", "2b", 0, 0, 0.5], ["S", "8i", 0.2304, 0.2304, 0.3856]], "relaxed_in": "r²SCAN", "starting_structure": "a calculated one, made by putting other elements into a structure from the Materials Project or the Crystallography Open Database and relaxing it with the learned potential PET-OMat"}, "values": {"host_band_gap_eV": 1.52, "stable_charges": null, "transition_levels": [{"charges": "+2/+1", "above_valence_band_eV": null, "below_conduction_band_eV": null}, {"charges": "+1/-1", "above_valence_band_eV": null, "below_conduction_band_eV": null}]}, "ground_state": {"method": "r²SCAN", "program": "our DFT code", "energy_above_hull_meV_per_atom": 18, "magnetic_order": "none"}, "notes_on_the_results": {"notes": ["VASP then ran DD-RSH-CAM on six of the defect's structures and on the perfect cell, with the atoms held. Those are the states that were stable in r²SCAN or might become so, and the hybrid hasn't tested any other charge. The valence-band top is the perfect cell's highest level, moved by r²SCAN's step from its k-point to the true top, and the gap of 1.5 eV is DD-RSH-CAM's by our DFT code. These values leave out spin–orbit coupling, which hardly changes the ground state's gap. DD-RSH-CAM's share of exact exchange falls from 100% at short range to 12% at long range, which is the inverse of the crystal's electronic permittivity, and is half way between at 0.4 Å.", "The study in r²SCAN has these doubts. The closed shell at a charge of +1 came out unstable beside a stable open one, from whose structure it wasn't started. So a lower form or spin of it may have been missed, and its energy and levels aren't settled. That charge may be the lowest in mid-gap, so the energy there isn't settled. The hybrid ran only on its structures, so a level beside a charge of +1 isn't settled here either.", "As the Fermi level rises through the gap, the defect's charge seems to go from +2 to +1, then −1. (+2/+1) isn't settled, and came out 0.61 eV above the valence-band top and 0.91 eV below the conduction-band bottom. (+1/−1) isn't settled, and came out 0.65 eV above the valence-band top and 0.87 eV below the conduction-band bottom. It takes more than one electron at once, but there the charge 0 lies 0.00 eV higher, so near that a negative U isn't shown.", "Counting from the valence-band top, the study from r²SCAN's energies, in HSE06's gap of 1.2 eV, has (+3/+2) at 0.07 eV; (+2/0) at 0.26 eV; (0/−1) at 0.50 eV. That puts (+3/+2) 1.12 eV, (+2/0) 0.93 eV and (0/−1) 0.69 eV below HSE06's conduction-band bottom. Not all of that study's levels are settled.", "At a charge of −1, it has 1 Ga at 1.89 Å, 2 Hg at 2.19 Å and 1 Ag at 2.27 Å, where S had 1 Ga at 2.29 Å, 1 Ag at 2.56 Å and 2 Hg at 2.56 Å. At a charge of +1, it has 1 S at 1.76 Å, 1 Ga at 1.92 Å, 1 Hg at 2.20 Å and 1 Ag at 2.38 Å, where S had 1 Ga at 2.29 Å, 1 Ag at 2.56 Å and 2 Hg at 2.56 Å (of which 1 Hg is now 4.28 Å away), and lies 1.1 Å off the site, and one S atom has moved 0.9 Å towards the defect's site. At a charge of +2, with one unpaired electron and 69% of the atoms' spin on one N and one S, it has 1 S at 1.70 Å, 1 Ga at 1.95 Å, 1 Hg at 2.26 Å and 1 Ag at 2.41 Å, where S had 1 Ga at 2.29 Å, 1 Ag at 2.56 Å and 2 Hg at 2.56 Å (of which 1 Hg is now 4.33 Å away), and lies 1.2 Å off the site, and one S atom has moved 1.0 Å towards the defect's site.", "At a charge of +3, DD-RSH-CAM leaves a force of 1.3 eV/Å, net of any in the perfect cell, on an atom of a localised state that misses being stable by 0.14 eV, so that state might gain up to some tenths of an eV by relaxing."]}, "run_times": {"this_property": ["Our DFT code, r²SCAN DFPT permittivity and Born charges with their ground state (8 atoms, 200 k-points, further k-points of its own for the field's response): 34 s on 16 vCPUs (AMD EPYC).", "Our DFT code, RPA@r²SCAN dielectric matrix at one q-point with its ground state (8 atoms, 4 k-points, 792 empty bands, 150 eV screening cutoff): 16 s on 16 vCPUs (AMD EPYC).", "Our DFT code, DD-RSH-CAM single point (8 atoms, 75 k-points): 45 s on 16 vCPUs (AMD EPYC).", "Our DFT code, DD-RSH-CAM's screened stand-in single point with band energies (8 atoms, 75 k-points, bands at 1 k-point): 68 s on 16 vCPUs (AMD EPYC).", "Our DFT code, HSE06 single point with band energies (8 atoms, 75 k-points, bands at 1 k-point): 32 s on 16 vCPUs (AMD EPYC).", "Our DFT code, r²SCAN single point with band energies (8 atoms, 5×5×5 k-mesh, bands at 4 k-points): 8 s on 4 vCPUs (AMD EPYC).", "Our DFT code, r²SCAN DFPT permittivity and Born charges with their ground state (8 atoms, 75 k-points): 8.0 min on 4 vCPUs (AMD EPYC).", "Our DFT code, r²SCAN DFPT Γ-point phonons with their ground state (8 atoms, 75 k-points): 7.8 min on 16 vCPUs (AMD EPYC).", "pydefect, finite-size charge corrections, 26 runs: 2 to 3 s each on 4 vCPUs, summing to 55 s.", "Its runs, timed or not, include those on the perfect crystal, and the semilocal search for the defect's structures."]}}